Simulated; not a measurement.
{"material": "amorphous SiO₂/largely crystalline HfO₂ with an oxide layer of 75% Lu and 25% Sc", "family": "dipole layers between amorphous silica and largely crystalline hafnia", "design": {"dopant": "Sc", "codopant": "Lu", "share": 75}, "added_cations_1e14_per_cm2": {"Lu": 5.44, "Sc": 1.81}, "method": "Learned potentials made this structure. NEP89 quenched the two films, and PET-MAD relaxed them, and then, with every mass set to 25 u, melted the middle of the stack at 5000 K, held it at 3200 K for 4.5 ps, cooled it to 1400 K in 9 ps and then to 100 K, and relaxed it. r²SCAN at 500 eV (PAW, Γ point, dipole correction) then relaxed it for up to 12 steps, towards 0.12 eV/Å. Atoms tagged 0 stayed where the potentials put them, and those tagged 2 moved as one body. The undoped stacks' and crystalline oxides' values were calculated beforehand in the DFT code, with the same PAW files. A threshold shift is the vacuum step of a blank, which is the same stack with a layer of HfO₂, less this stack's.", "check_against_measurements": "This method missed its check: for six elements, differences between mean shifts were 0.32 V off, where 0.25 was allowed and predicting no change gives 0.44. That supports a large change's direction, and not its size. The other quantities are unchecked. No measured shift was compared for Lu. Measured with Sc alone, in other stacks: −0.05 V for a whole film of its oxide, with fixed charge taken out (Adachi et al., ECS Transactions 11(4), 157, 2007).", "limits": "There is no silicon channel, gate metal or fixed charge, and the layer was put at the interface by hand. The potentials have no explicit long-range electrostatics. PET-MAD's energies favour large dipoles more than r²SCAN's do, so it probably exaggerates differences between layers. The slab's free faces can set its gap. The melt's height is fixed by an assumed volume for each oxide, which the added thickness mostly repeats.", "note": "This is one small glass. Its step scatters from glass to glass by 0.6 to 1.2 V, depending on the layer, so only the mean of many is a prediction. A state's shares are as the DFT code divides it among the atoms, and another division would give other shares.", "zero_of_the_shifts": "The blank only adds HfO₂ to HfO₂, which should shift nothing, yet its vacuum step lies 0.26 ± 0.05 V from that of the stack with no layer, for an unknown cause. So the zero of these shifts is unsure by about that much, and those from the blank were mostly more negative than the measured ones. This layer's mean shift is negative from the blank and positive from the stack with no layer, so the calculation doesn't show which way it moves a threshold.", "threshold_shift_of_all_cells_V": {"mean": -0.256, "standard_error": 0.078, "cells": 124, "mean_from_the_stack_with_no_layer": 0.012}, "r2SCAN": {"vacuum_step_hafnia_less_silica_eV": 0.409, "slab_gap_eV": 3.456, "highest_filled_state_shares": {"O": 0.95, "Si": 0.0, "Hf": 0.05, "Sc": 0.0, "Lu": 0.0}, "lowest_empty_state_shares": {"O": 0.67, "Si": 0.3, "Hf": 0.0, "Sc": 0.0, "Lu": 0.03}, "threshold_shift_V": -1.778, "largest_force_left_eV_per_angstrom": 0.05, "dopants": {"Lu": {"effective_coordination_number": 5.24, "oxygen_bond_angstrom": 2.207, "share_of_its_oxygens_on_Si": 0.42, "share_of_its_oxygens_on_Hf": 0.62}, "Sc": {"effective_coordination_number": 3.68, "oxygen_bond_angstrom": 2.022, "share_of_its_oxygens_on_Si": 0.12, "share_of_its_oxygens_on_Hf": 0.75}}, "Si_O_Si_bridges": 42, "oxygens_on_one_Si": 12, "O_O_bonds": 0}, "structure_from_the_learned_potentials": {"cell_angstrom": [10.5, 10.5, 29.0], "elements": "O O Si O O O O Si Si O O Si O O O Si O O Si Si Si O O Si O O O Si O O Si Si O O O O O Si Si O O O Si Si O O Si O O Si O O O O O O O O O Si O Si Si O O O O Si Si O O Si Hf O O O Hf Hf O O O Hf O Hf O Hf Hf O O Hf Hf O O O O Hf O O O O Hf Hf O Hf Hf O O O O O O O O O Hf Hf Hf Hf O O O O O Hf O O Hf O O O O Hf O O O Hf Hf O O O Hf O O O O Sc Lu Lu Sc O Lu O O O O O O Lu O O O Lu O Lu", "tags": "10001011101011000110110111110011001110110101000100010101111001010000100011221212111121222222212221121212211211221112122212211111111212221122122111111111111111111111", "positions_angstrom": [[1.836, 1.005, 10.547], [0.514, 7.755, 8.063], [7.578, 5.099, 6.102], [5.448, 2.96, 7.456], [7.477, 2.364, 9.862], [6.96, 9.418, 5.885], [0.177, 5.6, 12.314], [0.04, 1.11, 14.457], [2.979, 0.344, 9.601], [1.35, 4.02, 5.517], [0.738, 8.499, 15.636], [0.034, 3.964, 6.502], [1.036, 1.162, 13.137], [4.488, 9.027, 12.883], [3.249, 5.728, 5.748], [6.077, 6.374, 8.356], [7.47, 6.648, 5.528], [9.828, 6.293, 9.772], [1.034, 0.28, 11.769], [3.808, 7.034, 6.512], [4.758, 3.929, 11.202], [6.202, 6.303, 9.94], [5.039, 7.69, 5.683], [6.816, 1.756, 11.25], [2.392, 6.688, 12.712], [8.196, 5.607, 11.582], [3.399, 4.734, 11.688], [6.704, 6.138, 11.442], [6.71, 7.757, 7.789], [0.316, 5.029, 7.693], [7.856, 0.871, 9.239], [3.522, 8.933, 11.625], [4.504, 6.445, 7.886], [2.979, 3.756, 7.589], [0.95, 0.618, 15.691], [4.006, 10.08, 10.585], [9.324, 0.022, 14.229], [4.164, 3.02, 8.413], [9.614, 6.356, 11.378], [0.023, 1.524, 19.571], [4.05, 3.232, 5.265], [1.833, 5.995, 9.788], [5.555, 2.891, 5.85], [1.667, 9.749, 16.117], [9.461, 0.794, 8.696], [3.743, 1.508, 8.821], [9.966, 0.881, 7.166], [9.574, 7.886, 11.976], [0.534, 10.145, 6.854], [2.902, 4.169, 5.998], [2.411, 9.718, 8.593], [7.272, 0.179, 10.688], [6.595, 4.036, 5.338], [5.289, 2.398, 11.512], [0.008, 2.388, 6.89], [7.52, 1.82, 12.657], [6.528, 7.527, 12.22], [5.876, 4.823, 12.02], [3.63, 7.512, 10.797], [0.559, 6.25, 8.704], [9.084, 4.483, 5.936], [5.74, 8.206, 13.551], [1.488, 8.949, 7.507], [4.617, 3.982, 9.624], [8.576, 0.774, 6.356], [6.12, 1.372, 5.674], [6.996, 5.216, 7.637], [7.029, 0.372, 6.611], [2.692, 6.207, 11.17], [2.605, 8.134, 6.622], [6.599, 0.377, 8.235], [6.583, 7.89, 6.164], [1.482, 0.009, 19.586], [2.927, 6.891, 17.725], [6.452, 5.403, 23.727], [1.533, 0.155, 21.921], [3.338, 3.6, 19.331], [2.644, 8.902, 22.203], [6.824, 4.291, 16.867], [9.31, 3.653, 21.722], [10.084, 4.874, 16.455], [1.654, 5.383, 17.234], [8.178, 4.277, 14.563], [10.189, 3.634, 19.745], [4.01, 1.905, 23.691], [9.557, 7.273, 16.478], [0.057, 0.152, 23.308], [4.063, 0.156, 21.727], [9.258, 1.904, 23.682], [2.647, 1.905, 22.212], [7.894, 5.402, 22.199], [9.257, 5.408, 23.678], [6.453, 8.898, 23.727], [10.365, 9.367, 19.382], [1.201, 1.903, 23.735], [5.308, 0.149, 23.312], [4.06, 3.652, 21.728], [4.833, 8.98, 18.868], [0.323, 6.927, 17.939], [6.779, 3.65, 21.92], [3.753, 7.271, 19.444], [5.307, 7.15, 23.305], [5.146, 7.008, 14.416], [5.308, 3.651, 23.313], [7.896, 1.902, 22.205], [0.152, 5.516, 20.119], [3.055, 5.411, 20.083], [1.53, 3.653, 21.922], [8.058, 5.599, 20.183], [7.958, 8.707, 19.934], [9.307, 7.152, 21.716], [6.78, 0.151, 21.918], [6.903, 0.013, 18.407], [4.656, 1.229, 17.61], [6.803, 8.35, 18.272], [0.055, 3.653, 23.311], [8.61, 3.248, 16.453], [2.644, 5.404, 22.205], [1.2, 5.405, 23.729], [9.312, 0.156, 21.72], [2.771, 1.771, 20.03], [4.058, 7.15, 21.721], [6.452, 1.899, 23.731], [4.285, 9.87, 17.14], [8.889, 1.309, 17.212], [8.701, 3.759, 18.471], [8.873, 0.312, 19.053], [6.903, 2.042, 15.517], [2.108, 10.027, 17.699], [1.858, 5.428, 15.198], [10.041, 2.582, 14.854], [0.055, 7.152, 23.303], [3.471, 4.194, 17.368], [1.527, 7.153, 21.911], [4.01, 8.9, 23.678], [7.894, 8.901, 22.197], [6.868, 4.923, 18.749], [5.667, 6.575, 18.868], [6.778, 7.152, 21.91], [1.202, 8.899, 23.727], [9.553, 7.059, 19.629], [9.259, 8.903, 23.673], [4.008, 5.405, 23.683], [8.129, 6.68, 17.934], [7.728, 1.712, 20.096], [6.722, 3.257, 13.911], [0.69, 7.704, 13.512], [10.246, 4.717, 14.291], [5.852, 1.228, 19.512], [2.546, 8.852, 20.135], [7.627, 10.478, 15.833], [5.968, 9.092, 16.474], [1.941, 9.351, 12.08], [8.597, 8.969, 17.044], [4.825, 3.761, 14.528], [3.154, 9.61, 15.497], [1.356, 3.789, 18.576], [5.106, 3.075, 16.571], [10.048, 10.453, 11.395], [5.45, 3.338, 19.076], [6.877, 9.283, 13.986], [3.713, 5.528, 14.169], [9.612, 6.795, 14.562], [8.399, 9.686, 12.422]]}, "structure_after_r2SCAN": {"cell_angstrom": [10.5, 10.5, 29.0], "elements": "O O Si O O O O Si Si O O Si O O O Si O O Si Si Si O O Si O O O Si O O Si Si O O O O O Si Si O O O Si Si O O Si O O Si O O O O O O O O O Si O Si Si O O O O Si Si O O Si Hf O O O Hf Hf O O O Hf O Hf O Hf Hf O O Hf Hf O O O O Hf O O O O Hf Hf O Hf Hf O O O O O O O O O Hf Hf Hf Hf O O O O O Hf O O Hf O O O O Hf O O O Hf Hf O O O Hf O O O O Sc Lu Lu Sc O Lu O O O O O O Lu O O O Lu O Lu", "tags": "10001011101011000110110111110011001110110101000100010101111001010000100011221212111121222222212221121212211211221112122212211111111212221122122111111111111111111111", "positions_angstrom": [[1.816, 0.954, 10.55], [0.514, 7.755, 8.063], [7.578, 5.099, 6.102], [5.448, 2.96, 7.456], [7.483, 2.305, 9.9], [6.96, 9.418, 5.885], [0.161, 5.409, 12.26], [0.013, 0.864, 14.446], [2.985, 0.33, 9.617], [1.35, 4.02, 5.517], [0.517, 8.216, 15.695], [0.034, 3.964, 6.502], [0.959, 1.021, 13.098], [4.465, 8.936, 12.873], [3.249, 5.728, 5.748], [6.077, 6.374, 8.356], [7.47, 6.648, 5.528], [9.823, 6.28, 9.758], [0.986, 0.158, 11.722], [3.808, 7.034, 6.512], [4.745, 3.862, 11.208], [6.195, 6.265, 9.924], [5.039, 7.69, 5.683], [6.788, 1.645, 11.25], [2.362, 6.58, 12.715], [8.179, 5.5, 11.525], [3.365, 4.633, 11.665], [6.698, 6.051, 11.428], [6.71, 7.757, 7.789], [0.316, 5.029, 7.693], [7.864, 0.831, 9.251], [3.498, 8.864, 11.61], [4.504, 6.445, 7.886], [2.979, 3.756, 7.589], [0.985, 0.312, 15.601], [4.004, 10.026, 10.579], [9.304, -0.216, 14.2], [4.164, 3.02, 8.413], [9.611, 6.236, 11.373], [-0.116, 1.174, 19.563], [4.05, 3.232, 5.265], [1.825, 5.958, 9.772], [5.555, 2.891, 5.85], [1.539, 9.397, 16.12], [9.461, 0.794, 8.696], [3.743, 1.508, 8.821], [9.966, 0.881, 7.166], [9.585, 7.741, 12.024], [0.534, 10.145, 6.854], [2.902, 4.169, 5.998], [2.411, 9.718, 8.593], [7.249, 0.086, 10.644], [6.595, 4.036, 5.338], [5.275, 2.327, 11.501], [0.008, 2.388, 6.89], [7.477, 1.618, 12.658], [6.533, 7.457, 12.176], [5.849, 4.763, 12.0], [3.615, 7.433, 10.801], [0.559, 6.25, 8.704], [9.084, 4.483, 5.936], [5.7, 8.067, 13.513], [1.488, 8.949, 7.507], [4.636, 3.958, 9.62], [8.576, 0.774, 6.356], [6.12, 1.372, 5.674], [6.996, 5.216, 7.637], [7.029, 0.372, 6.611], [2.672, 6.132, 11.177], [2.605, 8.134, 6.622], [6.599, 0.377, 8.235], [6.583, 7.89, 6.164], [1.357, -0.348, 19.569], [2.824, 6.586, 17.694], [6.286, 5.032, 23.684], [1.367, -0.216, 21.878], [3.187, 3.244, 19.29], [2.478, 8.531, 22.16], [6.706, 3.951, 16.816], [9.143, 3.282, 21.679], [9.98, 4.592, 16.419], [1.542, 5.074, 17.214], [8.118, 3.968, 14.53], [10.063, 3.276, 19.73], [3.843, 1.534, 23.648], [9.413, 6.882, 16.468], [-0.109, -0.219, 23.265], [3.897, -0.215, 21.684], [9.092, 1.534, 23.639], [2.48, 1.534, 22.168], [7.728, 5.031, 22.156], [9.09, 5.037, 23.635], [6.287, 8.527, 23.684], [10.234, 9.023, 19.359], [1.034, 1.532, 23.692], [5.142, -0.222, 23.269], [3.894, 3.281, 21.684], [4.732, 8.646, 18.845], [0.197, 6.591, 17.928], [6.613, 3.28, 21.877], [3.648, 6.915, 19.43], [5.141, 6.779, 23.262], [5.116, 6.81, 14.291], [5.141, 3.28, 23.27], [7.729, 1.531, 22.161], [0.008, 5.155, 20.105], [2.912, 5.058, 20.028], [1.364, 3.282, 21.878], [7.909, 5.223, 20.146], [7.809, 8.364, 19.889], [9.141, 6.781, 21.672], [6.614, -0.22, 21.874], [6.818, -0.33, 18.286], [4.539, 0.824, 17.486], [6.687, 7.977, 18.226], [-0.111, 3.282, 23.267], [8.526, 2.91, 16.432], [2.478, 5.034, 22.162], [1.033, 5.034, 23.686], [9.145, -0.214, 21.677], [2.628, 1.411, 19.976], [3.892, 6.779, 21.678], [6.286, 1.528, 23.688], [4.154, 9.447, 17.09], [8.823, 0.972, 17.18], [8.596, 3.417, 18.43], [8.753, -0.044, 19.054], [6.808, 1.737, 15.493], [1.984, 9.707, 17.676], [1.743, 5.237, 15.156], [10.022, 2.316, 14.904], [-0.111, 6.781, 23.259], [3.331, 3.862, 17.315], [1.36, 6.782, 21.867], [3.844, 8.53, 23.634], [7.728, 8.531, 22.154], [6.737, 4.556, 18.705], [5.54, 6.211, 18.83], [6.612, 6.781, 21.867], [1.035, 8.529, 23.684], [9.418, 6.689, 19.61], [9.093, 8.532, 23.629], [3.842, 5.034, 23.639], [7.992, 6.294, 17.911], [7.548, 1.341, 20.044], [6.617, 2.996, 13.944], [0.623, 7.467, 13.608], [10.173, 4.438, 14.245], [5.71, 0.83, 19.404], [2.418, 8.486, 20.088], [7.513, 10.164, 15.884], [5.836, 8.708, 16.426], [1.918, 9.258, 12.013], [8.449, 8.576, 17.017], [4.721, 3.551, 14.506], [2.987, 9.072, 15.476], [1.223, 3.458, 18.546], [4.967, 2.737, 16.539], [10.005, 10.321, 11.31], [5.299, 2.952, 18.986], [6.828, 9.134, 13.979], [3.638, 5.34, 14.179], [9.516, 6.485, 14.519], [8.368, 9.547, 12.401]]}, "run_times": ["melt and quench of 2 cells with the learned potential PET-MAD, 64 runs (164 atoms): 2,024 to 5,140 s each on 4 vCPUs (AMD EPYC, Intel Xeon).", "r²SCAN relaxation, 128 runs (164 atoms): 130 to 1,020 s each on 16 vCPUs (AMD EPYC, Intel Xeon).", "HSE06 single point, 4 runs (164 atoms): 425 to 596 s each on 16 vCPUs (AMD EPYC)."]}